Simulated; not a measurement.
{"molecule": "TiCp2Cl", "what": "How chlorobis(cyclopentadienyl)titanium ionises, takes up an electron and breaks into ions, in the gas", "formula": "C10H10ClTi", "ligands": {"Cp": "cyclopentadienyl"}, "about": "Each species is calculated as one molecule in vacuum, in its lowest form found. Molecules are chosen to fill series, and some have never been made.", "series": ["The ions of MCp2Cl, in the gas", "The ions of TiClX2, in the gas", "The ions of TiCpₙCl, in the gas", "The ions of TiCp₃₋ₙClₙ, in the gas", "The ions of TiCp2Clₙ, in the gas", "Ions by the loss of Cp from MCp2Cl, in the gas", "Ions by the loss of X from TiClX2, in the gas", "Ions by the loss of Cp from TiCp2Clₙ, in the gas", "Ions by the loss of Cl from MCp2Cl, in the gas", "Ions by the loss of Cl from TiClX2, in the gas", "Ions by the loss of Cl from TiCpₙCl, in the gas", "Ions by the loss of Cl from TiCp₃₋ₙClₙ, in the gas"], "method": {"program": "PySCF 2.15.1, with density fitting. Our own code converges most of its orbitals, by direct minimisation, moves the atoms, and does some of its sums in a faster order.", "structures": "Relaxed in ωB97X-D3(BJ) and def2-TZVP (def2-SVP on C and H past 12 atoms), with core potentials beyond Kr, and with diffuse s and p functions for an anion. Differences of its forces gave the harmonic vibrations. Hirshfeld's charges and spins rest on spherical, spin-restricted Hartree–Fock atoms in their ground configurations, with fractional fillings.", "search": "A neutral's shapes, conformers and spins were searched with the learned potential OrbMol-v2, and then with DFT. Each ion was relaxed in its likely spins, first in def2-SVP, from the neutral's structure, from forms that the potential proposed and, with up to 8 atoms, from stretched and bent ones. It's the lowest form that any start reached, even if its bonds changed. Other isomers weren't searched for, and may lie lower.", "energies": "Differences of single points on those structures, with all electrons and scalar relativity (X2C), in x2c-TZVPPall with diffuse s, p and d functions (on H, x2c-TZVPall with a diffuse s). Each electronic state is the lowest found in ωB97X-D3(BJ), and the other methods start from it. Open shells are unrestricted, and so is a singlet where that was found to lower it. The main method is ωB97M-V, whose VV10 term is added after convergence, and B2GP-PLYP is a double hybrid. Each species has the spin that is lowest in ωB97M-V, unless all three other functionals put another lower. PBE0, and r²SCAN more so, tend to spread a hole or an extra electron too widely, which makes such ions too stable. An anion counts only if it holds its electron, in ωB97M-V and at its own structure, since the energy of one that doesn't depends on the basis.", "shared_terms": "Every method's value includes the same spin–orbit shift, from two-component X2C with Boettger's screening, in a split-valence basis, with 30% exact and 70% non-collinear Slater exchange, whose spin part is scaled where a transition metal's spin would otherwise change. In tests that scaling itself lowered a state by up to 0.14 eV (2% of an ionisation energy), and which states had it isn't recorded. The shift can also miss much of a degenerate level's lowering, which matters most in small radicals of heavy metals. Adiabatic values and thresholds are for 0 K, with the same unscaled zero-point energies. Vertical ones have none. An affinity is positive where the anion lies below the neutral.", "neutrals_whose_search_was_refined_in_PBE0-D3(BJ)_in_dft": ["TiCp2Cl", "Cp", "TiCp2"]}, "checks_against_measurements": ["On 24 measured vertical ionisation energies of transition metals' compounds (d⁰ and d¹⁰ halides and oxides, metallocenes and two carbonyls), ωB97M-V is off by a mean of 0.22 eV (2.3%), which passes the limit of 5% that was set beforehand, as do its trends. It had no case like this one, so this counts as unchecked.", "On 23 measured adiabatic ionisation energies of transition metals' compounds (small oxides, carbonyls, Cp compounds and three monofluorides), ωB97M-V is off by a mean of 0.22 eV (2.9%), which passes the limit of 5% that was set beforehand, as do its trends. It had no case like this one, so this counts as unchecked.", "On 36 measured adiabatic electron affinities of transition metals' compounds (mostly oxides and carbonyls, with only two halides), ωB97M-V is off by a mean of 0.20 eV (9.8%), which passes the limit of 12% that was set beforehand, as do its trends. It had no case like this one, so this counts as unchecked.", "On 14 measured vertical detachment energies (two thirds of them of metal halides' closed-shell anions), ωB97M-V is off by a mean of 0.13 eV (2.7%), but that is too few to judge. It gave no value for 1 more. Its mean signed error is -2.0%, and its largest is 0.22 eV. Its differences between related molecules are 17% off, and 5 of the 5 that are clearly not zero have the right sign. The other methods' mean errors are PBE0-D3(BJ) 11.1% on 14, r²SCAN-D4 15.0% on 14, B2GP-PLYP-D3(BJ) 5.4% on 14, CCSD(T) 1.2% on 14.", "On 16 measured thresholds of dissociative ionisation (of halomethanes, three hydrides and three carbonyls), ωB97M-V is off by a mean of 0.25 eV (2.1%), which passes the limit of 3% that was set beforehand, as do its trends. It had no case like this one, so this counts as unchecked.", "Vertical affinities and the other thresholds have no check of their own."], "check_of_the_search": "120 of these molecules, of up to 25 atoms, were drawn at random and calculated again from other starts, with twice the search. Of 63 main-group ones, 59 kept their ionisation energies and adiabatic affinity within 0.05 eV (about 0.5% of an ionisation energy), and in 1 a value changed by over 0.2 eV or only one search found the ion. Of 57 with a transition metal, 54 kept their ionisation energies and adiabatic affinity within 0.05 eV (about 0.5% of an ionisation energy), and in none a value changed by over 0.2 eV or only one search found the ion.", "check_in_a_second_code": "Psi4 1.11 repeated ωB97M-V's single points for 56 small molecules drawn at random, from its own first guess and with no search for the electronic state. Of 99 adiabatic ionisation energies and affinities, 88 agree within 0.02 eV (about 0.2% of an ionisation energy, or 1% of an affinity), and 9 differ by over 0.1 eV. In 8 of those Psi4's total energies are the higher, as they would be if it stopped in a higher state. The median difference is 0.3 meV. ", "doubts": ["Some of these results are doubtful; see the notes after them."], "ionisation": {"vertical_ionisation_energy": {"eV": {"ωB97M-V": 6.93, "PBE0-D3(BJ)": 6.79, "r²SCAN-D4": 6.64, "B2GP-PLYP-D3(BJ)": 6.4}, "agreement": "They agree on its sign, and span 0.53 eV (8% of ωB97M-V's).", "of_which_eV": {"spin–orbit": 0.0}}, "adiabatic_ionisation_energy": {"eV": {"ωB97M-V": 6.9, "PBE0-D3(BJ)": 6.76, "r²SCAN-D4": 6.65, "B2GP-PLYP-D3(BJ)": 6.41}, "agreement": "They agree on its sign, and span 0.49 eV (7% of ωB97M-V's).", "of_which_eV": {"zero-point": 0.03, "spin–orbit": 0.0}}, "the_ion's_relaxation_from_the_neutral's_structure_in_ωB97M-V_eV": -0.06, "the_orbital_that_is_emptied_in_ωB97M-V": {"percent_on": {"Ti 3d": 87, "C 2p": 5}, "rms_radius_Å": 1.2, "without_that_electron_it_is_a": "singlet"}}, "attachment": {"vertical_electron_affinity": {"eV": {"ωB97M-V": 0.51, "PBE0-D3(BJ)": 0.49, "r²SCAN-D4": 0.46, "B2GP-PLYP-D3(BJ)": 0.32}, "agreement": "They agree on its sign, and span 0.19 eV (37% of ωB97M-V's).", "of_which_eV": {"spin–orbit": 0.0}}, "adiabatic_electron_affinity": {"eV": {"ωB97M-V": 0.85, "PBE0-D3(BJ)": 0.77, "r²SCAN-D4": 0.76, "B2GP-PLYP-D3(BJ)": 0.6}, "agreement": "They agree on its sign, and span 0.25 eV (29% of ωB97M-V's).", "of_which_eV": {"zero-point": 0.1, "spin–orbit": 0.0}}, "anion's_vertical_detachment_energy": {"eV": {"ωB97M-V": 0.99, "PBE0-D3(BJ)": 0.94, "r²SCAN-D4": 0.91, "B2GP-PLYP-D3(BJ)": 0.76}, "agreement": "They agree on its sign, and span 0.23 eV (23% of ωB97M-V's).", "of_which_eV": {"spin–orbit": 0.0}}, "the_ion's_relaxation_from_the_neutral's_structure_in_ωB97M-V_eV": -0.24, "the_extra_electron's_orbital_in_the_relaxed_anion_in_ωB97M-V": {"percent_on": {"Ti 3d": 77, "C 2p": 14, "Cl 3p": 5}, "rms_radius_Å": 1.5, "without_that_electron_it_is_a": "doublet"}}, "breaking": {"a_threshold_is": "The least energy that an electron has to bring, for two parts at rest in their lowest forms. An ion can appear later than that, since no barrier or rate of breaking is calculated, and attachment happens only at the molecule's resonances, which aren't calculated either. A negative threshold means that the step gives out energy. To break a bond into neutrals or an ion pair, an electron usually has to excite the molecule first, which can take several eV more than the energy given. Only the breaks that are listed were calculated, and another, such as one within a ligand or the loss of H2 or HX, may need less.", "breaks": [{"parts": [{"species": "TiCpCl", "name": "chloro(cyclopentadienyl)titanium", "spins": {"TiCpCl": "triplet", "TiCpCl⁺": "doublet", "TiCpCl⁻": "quartet"}, "in_ωB97M-V_eV": {"adiabatic ionisation energy": 6.8, "adiabatic electron affinity": 0.47}}, {"species": "Cp", "name": "cyclopentadienyl radical", "spins": {"Cp": "doublet", "Cp⁺": "triplet", "Cp⁻": "singlet"}, "in_ωB97M-V_eV": {"adiabatic ionisation energy": 8.32, "adiabatic electron affinity": 1.78}}], "thresholds": [{"bond dissociation energy at 0 K": "TiCp2Cl → TiCpCl + Cp", "eV": {"ωB97M-V": 3.56, "PBE0-D3(BJ)": 3.57, "r²SCAN-D4": 3.61, "B2GP-PLYP-D3(BJ)": 3.82}, "agreement": "They agree on its sign, and span 0.26 eV (7% of ωB97M-V's).", "of_which_eV": {"zero-point": -0.24, "spin–orbit": 0.0}}, {"dissociative ionisation": "e⁻ + TiCp2Cl → TiCpCl⁺ + Cp + 2 e⁻", "eV": {"ωB97M-V": 10.36, "PBE0-D3(BJ)": 10.31, "r²SCAN-D4": 10.34, "B2GP-PLYP-D3(BJ)": 10.54}, "agreement": "They agree on its sign, and span 0.23 eV (2% of ωB97M-V's).", "of_which_eV": {"zero-point": -0.22, "spin–orbit": 0.0}, "dissociation_energy_of_TiCp2Cl⁺_into_these_in_ωB97M-V_eV": 3.46}, {"dissociative ionisation": "e⁻ + TiCp2Cl → TiCpCl + Cp⁺ + 2 e⁻", "eV": {"ωB97M-V": 11.88, "PBE0-D3(BJ)": 11.82, "r²SCAN-D4": 11.81, "B2GP-PLYP-D3(BJ)": 12.0}, "agreement": "They agree on its sign, and span 0.19 eV (2% of ωB97M-V's).", "of_which_eV": {"zero-point": -0.17, "spin–orbit": 0.0}, "dissociation_energy_of_TiCp2Cl⁺_into_these_in_ωB97M-V_eV": 4.98}, {"dissociative attachment": "e⁻ + TiCp2Cl → TiCpCl⁻ + Cp", "eV": {"ωB97M-V": 3.09, "PBE0-D3(BJ)": 2.94, "r²SCAN-D4": 2.88, "B2GP-PLYP-D3(BJ)": 3.29}, "agreement": "They agree on its sign, and span 0.41 eV (13% of ωB97M-V's).", "of_which_eV": {"zero-point": -0.29, "spin–orbit": 0.0}, "dissociation_energy_of_TiCp2Cl⁻_into_these_in_ωB97M-V_eV": 3.94}, {"dissociative attachment": "e⁻ + TiCp2Cl → TiCpCl + Cp⁻", "eV": {"ωB97M-V": 1.78, "PBE0-D3(BJ)": 1.84, "r²SCAN-D4": 1.92, "B2GP-PLYP-D3(BJ)": 1.98}, "agreement": "They agree on its sign, and span 0.20 eV (11% of ωB97M-V's).", "of_which_eV": {"zero-point": -0.24, "spin–orbit": 0.0}, "dissociation_energy_of_TiCp2Cl⁻_into_these_in_ωB97M-V_eV": 2.62}, {"ion pair": "e⁻ + TiCp2Cl → TiCpCl⁺ + Cp⁻ + e⁻", "eV": {"ωB97M-V": 8.58, "PBE0-D3(BJ)": 8.58, "r²SCAN-D4": 8.65, "B2GP-PLYP-D3(BJ)": 8.7}, "agreement": "They agree on its sign, and span 0.12 eV (1% of ωB97M-V's).", "of_which_eV": {"zero-point": -0.22, "spin–orbit": 0.0}}]}, {"parts": [{"species": "TiCp2", "name": "bis(cyclopentadienyl)titanium", "spins": {"TiCp2": "triplet", "TiCp2⁺": "doublet"}, "in_ωB97M-V_eV": {"adiabatic ionisation energy": 5.84}, "notes": ["The lowest form found of TiCp2⁻ doesn't hold its electron in ωB97M-V."]}, {"species": "Cl", "name": "chlorine atom", "spins": {"Cl": "doublet", "Cl⁺": "triplet", "Cl⁻": "singlet"}, "in_ωB97M-V_eV": {"adiabatic ionisation energy": 12.99, "adiabatic electron affinity": 3.59}}], "thresholds": [{"bond dissociation energy at 0 K": "TiCp2Cl → TiCp2 + Cl", "eV": {"ωB97M-V": 4.23, "PBE0-D3(BJ)": 4.28, "r²SCAN-D4": 4.45, "B2GP-PLYP-D3(BJ)": 4.41}, "agreement": "They agree on its sign, and span 0.22 eV (5% of ωB97M-V's).", "of_which_eV": {"zero-point": -0.12, "spin–orbit": -0.04}}, {"dissociative ionisation": "e⁻ + TiCp2Cl → TiCp2⁺ + Cl + 2 e⁻", "eV": {"ωB97M-V": 10.06, "PBE0-D3(BJ)": 10.03, "r²SCAN-D4": 10.18, "B2GP-PLYP-D3(BJ)": 10.09}, "agreement": "They agree on its sign, and span 0.15 eV (1% of ωB97M-V's).", "of_which_eV": {"zero-point": -0.05, "spin–orbit": -0.04}, "dissociation_energy_of_TiCp2Cl⁺_into_these_in_ωB97M-V_eV": 3.16}, {"dissociative ionisation": "e⁻ + TiCp2Cl → TiCp2 + Cl⁺ + 2 e⁻", "eV": {"ωB97M-V": 17.21, "PBE0-D3(BJ)": 17.26, "r²SCAN-D4": 17.48, "B2GP-PLYP-D3(BJ)": 17.3}, "agreement": "They agree on its sign, and span 0.27 eV (2% of ωB97M-V's).", "of_which_eV": {"zero-point": -0.12, "spin–orbit": -0.01}, "dissociation_energy_of_TiCp2Cl⁺_into_these_in_ωB97M-V_eV": 10.31}, {"dissociative attachment": "e⁻ + TiCp2Cl → TiCp2 + Cl⁻", "eV": {"ωB97M-V": 0.64, "PBE0-D3(BJ)": 0.76, "r²SCAN-D4": 0.88, "B2GP-PLYP-D3(BJ)": 0.91}, "agreement": "They agree on its sign, and span 0.27 eV (42% of ωB97M-V's).", "of_which_eV": {"zero-point": -0.12, "spin–orbit": 0.0}, "dissociation_energy_of_TiCp2Cl⁻_into_these_in_ωB97M-V_eV": 1.49}, {"ion pair": "e⁻ + TiCp2Cl → TiCp2⁺ + Cl⁻ + e⁻", "eV": {"ωB97M-V": 6.48, "PBE0-D3(BJ)": 6.51, "r²SCAN-D4": 6.61, "B2GP-PLYP-D3(BJ)": 6.58}, "agreement": "They agree on its sign, and span 0.13 eV (2% of ωB97M-V's).", "of_which_eV": {"zero-point": -0.05, "spin–orbit": 0.0}}]}], "notes": ["In ωB97M-V the lowest dissociative ionisation here is e⁻ + TiCp2Cl → TiCp2⁺ + Cl + 2 e⁻, at 10.06 eV. It's the lowest in the other methods too.", "In ωB97M-V the lowest dissociative attachment here is e⁻ + TiCp2Cl → TiCp2 + Cl⁻, at 0.64 eV. It's the lowest in the other methods too."]}, "structures": [{"species": "TiCp2Cl", "spin": "doublet", "⟨S²⟩_in_ωB97M-V": 0.75, "in_ωB97X-D3(BJ)": {"parts": [{"part": "Ti", "count": 1, "Hirshfeld_charge_e": 0.28, "Hirshfeld_spin": 0.9}, {"part": "Cp", "count": 2, "distances_Å": {"Ti–C": [2.34, 2.345, 2.353, 2.355, 2.363]}, "Hirshfeld_charge_e": 0.01, "Hirshfeld_spin": 0.05}, {"part": "Cl", "count": 1, "distances_Å": {"Ti–Cl": 2.319}, "Hirshfeld_charge_e": -0.29, "Hirshfeld_spin": 0.0}], "angles_degrees": {"Cl–Ti–Cp": [111], "Cp–Ti–Cp": [138]}, "zero_point_energy_eV": 4.7, "atoms_Å": "Ti 0.000 0.000 0.000; C 1.568 1.213 1.253; C 0.346 1.933 1.273; C 0.076 2.353 -0.055; C 1.117 1.882 -0.891; C 2.040 1.171 -0.086; H 2.054 0.764 2.117; H -0.268 2.136 2.150; H -0.810 2.889 -0.388; H 1.165 2.002 -1.973; H 2.945 0.673 -0.433; C -1.097 -1.881 0.916; C -0.026 -1.543 1.778; C 1.184 -1.728 1.057; C 0.860 -2.161 -0.254; C -0.552 -2.264 -0.333; H -2.159 -1.808 1.150; H -0.114 -1.195 2.807; H 2.189 -1.557 1.439; H 1.569 -2.387 -1.051; H -1.125 -2.531 -1.219; Cl -1.757 0.327 -1.477"}}, {"species": "TiCp2Cl⁺", "spin": "singlet", "spins_relaxed": ["singlet", "triplet"], "starts_relaxed": {"by the learned potential": 30, "by DFT": 3}, "in_ωB97X-D3(BJ)": {"parts": [{"part": "Ti", "count": 1, "Hirshfeld_charge_e": 0.46}, {"part": "Cp", "count": 2, "distances_Å": {"Ti–C": [2.293, 2.31, 2.317, 2.322, 2.33]}, "Hirshfeld_charge_e": 0.34}, {"part": "Cl", "count": 1, "distances_Å": {"Ti–Cl": 2.23}, "Hirshfeld_charge_e": -0.14}], "angles_degrees": {"Cl–Ti–Cp": [111, 112], "Cp–Ti–Cp": [137]}, "zero_point_energy_eV": 4.732, "atoms_Å": "Ti 0.000 0.000 0.000; C 1.555 1.186 1.252; C 0.350 1.929 1.235; C 0.093 2.326 -0.105; C 1.120 1.798 -0.921; C 2.021 1.078 -0.086; H 2.031 0.766 2.137; H -0.271 2.164 2.102; H -0.766 2.898 -0.451; H 1.183 1.897 -2.006; H 2.926 0.563 -0.412; C -1.067 -1.854 0.869; C 0.009 -1.503 1.733; C 1.221 -1.699 1.021; C 0.894 -2.113 -0.294; C -0.522 -2.234 -0.379; H -2.131 -1.799 1.105; H -0.080 -1.177 2.771; H 2.228 -1.546 1.406; H 1.604 -2.319 -1.097; H -1.089 -2.523 -1.262; Cl -1.739 0.326 -1.358"}}, {"species": "TiCp2Cl⁻", "spin": "triplet", "⟨S²⟩_in_ωB97M-V": 2.01, "spins_relaxed": ["singlet", "triplet"], "electronic_energies_of_other_low_spins_over_this_one_eV": {"singlet": {"ωB97M-V": 0.23, "PBE0-D3(BJ)": 0.22, "r²SCAN-D4": 0.16, "B2GP-PLYP-D3(BJ)": 0.19, "note": "This is a mixture of spins (⟨S²⟩ is 0.79 in ωB97M-V), so the pure singlet's gap may differ much."}}, "starts_relaxed": {"by the learned potential": 52, "by DFT": 4}, "in_ωB97X-D3(BJ)": {"parts": [{"part": "Ti", "count": 1, "Hirshfeld_charge_e": 0.17, "Hirshfeld_spin": 1.59}, {"part": "Cp", "count": 2, "distances_Å": {"Ti–C": [2.364, 2.371, 2.405, 2.417, 2.428]}, "Hirshfeld_charge_e": -0.37, "Hirshfeld_spin": 0.18}, {"part": "Cl", "count": 1, "distances_Å": {"Ti–Cl": 2.504}, "Hirshfeld_charge_e": -0.43, "Hirshfeld_spin": 0.05}], "angles_degrees": {"Cl–Ti–Cp": [109], "Cp–Ti–Cp": [142]}, "zero_point_energy_eV": 4.603, "atoms_Å": "Ti 0.000 0.000 0.000; C 1.296 1.394 1.414; C 0.114 2.135 1.128; C 0.111 2.412 -0.259; C 1.280 1.855 -0.840; C 2.014 1.221 0.201; H 1.591 1.011 2.392; H -0.660 2.418 1.843; H -0.697 2.893 -0.807; H 1.547 1.885 -1.896; H 2.960 0.690 0.086; C -1.021 -1.915 1.031; C 0.231 -1.668 1.660; C 1.255 -1.888 0.701; C 0.641 -2.272 -0.525; C -0.758 -2.284 -0.313; H -2.007 -1.812 1.486; H 0.378 -1.355 2.695; H 2.326 -1.767 0.870; H 1.152 -2.496 -1.462; H -1.513 -2.459 -1.078; Cl -1.925 0.376 -1.557"}}], "notes_on_the_results": {"doubts": ["The doublet of TiCpCl⁻ lies too close to its quartet to be sure of its spin."]}, "run_times": ["ωB97X-D3(BJ) relaxations of a neutral species, with its vibrations, and its single points in four functionals and with spin–orbit coupling, and its ions at that structure, its Hartree–Fock orbitals and its dipole in small fields, in PySCF, 2 runs (21 to 22 atoms): 1,935 to 2,524 s each on 16 vCPUs (AMD EPYC).", "search over the ions' shapes, conformers and spins, with the learned potential OrbMol-v2, 4 runs (10 to 22 atoms): 28 to 230 s each on 4 vCPUs (AMD EPYC, Intel Xeon).", "ωB97X-D3(BJ) relaxations of a cation, with its vibrations, and its single points in four functionals and with spin–orbit coupling, in PySCF, 2 runs (21 to 22 atoms): 1,654 to 1,848 s each on 16 vCPUs (AMD EPYC).", "ωB97X-D3(BJ) relaxations of an anion, with its vibrations, and its single points in four functionals and with spin–orbit coupling, in PySCF (22 atoms): 5,378 s on 16 vCPUs (AMD EPYC).", "search over shapes, conformers and spins, with the learned potential OrbMol-v2 (12 atoms): 57 s on 4 vCPUs (AMD EPYC).", "ωB97X-D3(BJ) relaxations of a neutral species, with its vibrations, and its single points in four functionals and with spin–orbit coupling, and its ions at that structure, its Hartree–Fock orbitals and its dipole in small fields, in PySCF (12 atoms): 2,013 s on 8 vCPUs (AMD EPYC).", "ωB97X-D3(BJ) relaxations of a cation, with its vibrations, and its single points in four functionals and with spin–orbit coupling, in PySCF (12 atoms): 1,876 s on 8 vCPUs (Intel Xeon).", "ωB97X-D3(BJ) relaxations of an anion, with its vibrations, and its single points in four functionals and with spin–orbit coupling, in PySCF (12 atoms): 2,228 s on 8 vCPUs (AMD EPYC).", "ωB97X-D3(BJ) relaxations of a neutral species, with its vibrations, and its single points in four functionals and with spin–orbit coupling, and its ions at that structure, its Hartree–Fock orbitals and its dipole in small fields, in PySCF, 2 runs (1 to 10 atoms): 20 to 519 s each on 4 vCPUs (AMD EPYC).", "ωB97X-D3(BJ) relaxations of a cation, with its vibrations, and its single points in four functionals and with spin–orbit coupling, in PySCF, 2 runs (1 to 10 atoms): 14 to 537 s each on 4 vCPUs (AMD EPYC).", "ωB97X-D3(BJ) relaxations of an anion, with its vibrations, and its single points in four functionals and with spin–orbit coupling, in PySCF, 2 runs (1 to 10 atoms): 13 to 441 s each on 4 vCPUs (AMD EPYC).", "ωB97X-D3(BJ) relaxations of an anion, in PySCF (21 atoms): 2,663 s on 16 vCPUs (Intel Xeon)."]}